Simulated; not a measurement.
{"formula": "PbZrO3", "space_group": "Amm2", "property": "barrier to an ion's migration", "of": {"ion": "O", "charge": -2, "mechanism": "vacancy", "path": "the easiest that leads in all three directions"}, "method": {"name": "r²SCAN in a supercell, on paths from nudged elastic bands in the learned potential PET-OMat", "program": "The DFT code, with UPET 0.3.1 and ASE 3.30 for the paths", "known_error": "For doubly charged ions in crystals without moments we have compared only four barriers with measurements, which plain r²SCAN missed by 0.1 to 0.3 eV, three of them too low."}, "notes": ["The barrier is the least energy, above the lowest form of one isolated vacancy, at which the hops that were found join into one network in three directions. The energy to make the vacancy, its binding to other defects, and zero-point motion are left out.", "The potential's own figures come from structures that the learned potential PET-OMat relaxed and DFT didn't. The potential was trained on PBE, and has no notion of charge.", "Within one search, any second potential only recalculates the energies, with no atom moved, and its figures aren't given here.", "An element's sites are numbered in the order in which the structure lists them.", "The search follows a limited number of forms and hops, and can miss a lower path.", "Fixed settings of the search for hops, unless a run says otherwise: BFGS relaxes the defect's forms to 0.015 eV/Å or for 150 steps, whichever comes first. Each hop is first relaxed halfway along, in up to 5 of the roomiest ways past the atoms in between. Only hops that may bear on a barrier, and a few more, get a band, by one of those ways. Another way gets one only if its middle lies below that band's top, so a lower way can be missed. A band starts with 5 to 9 images between its ends, and has springs of 1 eV/Å² and the improved tangent. FIRE moves it to 0.3 eV/Å or for 25 steps, and then, with its top image climbing and looser limits for the others, to 0.04 eV/Å or for 80 steps. A band that passes a resting place is split there. A top image that hasn't settled is then moved on its own, by BFGS. A hop is given up if its ends relax to other places, if over 0.12 eV/Å is left on its top image, or if an atom jumps over 2.2 Å between images. In a larger cell BFGS relaxes each form and saddle to 0.01 eV/Å or for 110 steps, with a saddle kept from moving along its band. Any band still running 120 minutes into the search is stopped, and so is any relaxation at 180 minutes.", "Fixed settings of DFT's correction of a hop: it takes up to 10 quasi-Newton steps, which start from the potential's force constants and move no atom over 0.2 Å. They end once the next is predicted to change the energy by under 0.02 eV, or 0.06 after the last that is allowed, and that change is added. A saddle whose first forces reach 0.15 eV/Å (rms) is also tested by a step off it, if any step is left.", "The values leave out spin–orbit coupling.", "The remaining notes are on the crystal's structure and ground state.", "A real form can lie above another if it is made at high pressure or temperature. DFT can also misrank two forms, as r²SCAN puts rutile above anatase, and hcp Co above bcc.", "The gap in r²SCAN is typically 20 to 30% too narrow, by our tests.", "With spin–orbit coupling a gap in r²SCAN is usually too narrow, so it needn't be nearer the real one than the gap without."], "caution": "Some of these results are doubtful; see the notes after them.", "values": {"barrier_in_all_three_directions_eV": 0.52, "hops_calculated_in_DFT": [{"between": "O2 and O2", "length_Å": 3.02, "direction": "in the bc plane", "saddle_above_the_lowest_form_eV": 0.41}, {"between": "O2 and O1", "length_Å": 2.87, "direction": "along ⟨211⟩", "saddle_above_the_lowest_form_eV": 0.52}, {"between": "O2 and O1", "length_Å": 3.04, "direction": "along ⟨211⟩", "saddle_above_the_lowest_form_eV": 0.69}], "energy_above_the_lowest_form_eV": {"O2": 0.0, "O1": 0.24}, "neighbours_of_the_moving_ion": {"at_the_limiting_saddle": "1 Zr at 2.03 Å and 2 Pb at 2.25 to 2.32 Å", "nearest_other_atom_there": "O at 2.71 Å", "nearest_Zr_there_had_they_not_moved": "1.86 Å", "nearest_Zr_when_it_is_on_its_lattice_site": "2 at 2.09 Å"}, "by_the_learned_potential_alone": {"barrier_in_all_three_directions_without_size_correction_eV": 0.54, "energies_along_the_limiting_hop_without_size_correction_eV": [0.04, 0.11, 0.27, 0.54, 0.29, 0.25, 0.2], "limiting_hop_bows_by_Å": 0.1}}, "structure": {"cell": {"a": 4.134, "b": 5.894, "c": 6.024}, "sites": [["Pb", "2a", 0, 0, 0], ["Zr", "2b", 0.5, 0, 0.4408], ["O", "2a", 0, 0, 0.389], ["O", "4e", 0.5, 0.2342, 0.1516]], "relaxed_in": "r²SCAN", "starting_structure": "a calculated one from the Materials Project"}, "ground_state": {"method": "r²SCAN", "program": "dft", "energy_above_hull_meV_per_atom": 41, "magnetic_order": "none"}, "notes_on_the_results": {"notes": ["The supercell has 80 atoms and repeats every 11.8 Å, with the crystal's lattice held. The vacancy is made by removing O²⁻, against a uniform background charge, so no polaron goes with it. PET-MAD was tried first, but didn't reach the saddle of a hop that might decide the barrier.", "In PET-OMat the perfect supercell is slightly unstable: relaxed from small random shifts, its atoms end up to 0.36 Å from their sites, and its energy falls by 7.7 meV per atom, or 0.62 eV in all. The hops are those of the distorted supercell, with one of each kind standing for the rest, though sites that should be alike differ by 0.06 eV.", "As the potential relaxes it in this supercell, without DFT, the vacancy is lowest at O2. It is 0.14 eV higher at O1.", "The barrier isn't corrected for the strain between the defect and its periodic copies, which is often worth 0.1 eV. The potential's correction, from a cell of 320 atoms (16.9 Å), wasn't applied, since not every form and saddle could be followed into that cell. By a sum over point charges, the charge's interaction with its copies makes the barrier too high by about 0.4 eV divided by the static permittivity, which wasn't calculated.", "On the potential's vacancy and saddle, r²SCAN found forces of 0.14 eV/Å (rms). Relaxing them in r²SCAN moved atoms by up to 0.08 Å. That took 1 step for the vacancy and 1 step for the saddle.", "Of 10 candidate hops, the potential has a finished band for 4. With no correction for the cell's size, it has the limiting hop's top at 0.54 eV. The lowest hop that this calculation left to the potential is one from O1 to O1, of 4.21 Å along ⟨011⟩, with its top at 2.07 eV. Those with no finished band include one from O2 to O2, of 3.13 Å along b, whose roughly relaxed middle lies at 0.42 eV.", "The easiest path, which crosses the crystal along c, takes 0.50 eV with a size correction, by a calculation that rests partly on structures which only the potential PET-MAD relaxed.", "The remaining notes are on the crystal's structure and ground state.", "Another structure of this formula, a measured one (COD 2003071) in space group Pbam, lies 8 meV per atom below the crystal."]}, "run_times": {"this_property": ["The learned potential PET-MAD, relaxations and nudged elastic bands for a vacancy's hops, then single points of the smaller cell in PET-OMat (79 atoms, at least 3 paths, minima and saddles relaxed again with 319 atoms): 23 min on 16 vCPUs (Intel Xeon).", "The learned potential PET-OMat, relaxations and nudged elastic bands for a vacancy's hops, then single points of the smaller cell in PET-MAD (79 atoms, at least 4 paths, minima and saddles relaxed again with 319 atoms): 13 min on 16 vCPUs (AMD EPYC).", "The learned potential PET-OMat, finite-difference Hessian to precondition DFT's steps, 5 runs (79 atoms): 47 to 77 s each on 4 vCPUs, summing to 5.8 min.", "r²SCAN single point, 10 runs (79 atoms, 1 k-point, charged cell): 22 to 35 s each on 4 vCPUs (AMD EPYC), summing to 4.7 min.", "Together these used 10 vCPU-hours."]}}